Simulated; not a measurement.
{"formula": "Sb4Se3S3", "space_group": "P2_1/m", "property": "band gap under pressure", "method": {"name": "r²SCAN+rVV10, from cells of slightly less and more volume with the shape and atoms relaxed, at 0 K", "program": "dft", "known_error": "In our tests of r²SCAN on nine mostly stiff crystals without moments, the gap's dE/d ln V was on average 1.0 eV from the measured one and its dE/dP 7 meV per GPa, though a soft crystal's error per GPa can be many times that."}, "notes": ["Its molecules, chains or layers are only weakly bound to one another, so the modulus, and any slope per GPa, is rough.", "The slopes leave out spin–orbit coupling, which can change them.", "The remaining notes are on the crystal's structure and ground state.", "Without spin–orbit coupling, a narrow gap in r²SCAN+rVV10 of a compound of Sb, Te, Hg or Tl can be too wide as well as too narrow."], "caution": "Some of these results are doubtful; see the notes after them.", "values": {"gap_slope_with_pressure_meV_per_GPa": -25.5, "gap_slope_with_log_volume_eV": 0.62, "least_direct_gap_slope_with_log_volume_eV": 0.52, "hydrostatic_bulk_modulus_GPa": 24.2}, "structure": {"cell": {"a": 11.366, "b": 3.913, "c": 11.876, "beta": 91}, "sites": [["Sb", "2e", 0.0246, 0.25, 0.3555], ["Sb", "2e", 0.4655, 0.25, 0.858], ["Sb", "2e", 0.6762, 0.25, 0.5312], ["Sb", "2e", 0.8296, 0.25, 0.0269], ["Se", "2e", 0.443, 0.25, 0.3698], ["Se", "2e", 0.697, 0.25, 0.2094], ["Se", "2e", 0.817, 0.25, 0.7128], ["S", "2e", 0.0586, 0.25, 0.8836], ["S", "2e", 0.1237, 0.25, 0.5415], ["S", "2e", 0.3784, 0.25, 0.0462]], "relaxed_in": "r²SCAN+rVV10", "starting_structure": "an ordered model of a disordered alloy, made by putting other elements into a structure from the Materials Project or the Crystallography Open Database and relaxing it with the learned potential PET-OMat"}, "ground_state": {"method": "r²SCAN+rVV10", "program": "dft", "energy_above_hull_meV_per_atom": 1, "band_gap_eV": 1.17, "band_gap_with_spin_orbit_eV": 1.13, "magnetic_order": "none"}, "notes_on_the_results": {"notes": ["With 2% less and more volume (steps of 0.02 in ln V), and the shape and atoms relaxed, the pressure changes by +0.53 and −0.44 GPa, which is a bulk modulus of 24.2 GPa. Each 1% of volume changes a by 0.31%, b by 0.07% and c by 0.62%, and the angles too.", "The r²SCAN+rVV10 gap changes by −11 meV when squeezed and by +13 meV when stretched, so dE/d ln V is 0.62 eV and dE/dP is −25.5 meV per GPa.", "The least direct gap changes by −10 meV when squeezed and by +11 meV when stretched, so its dE/d ln V is 0.52 eV and its dE/dP is −21.5 meV per GPa.", "A slope of under 1 eV in the volume is within the method's error, so even its sign is unsure."]}, "run_times": {"this_property": ["r²SCAN+rVV10 relaxation in a fixed cell, 7 runs (20 atoms, 84 k-points): from 12 s (1 step) to 49 s (7 steps) on 16 vCPUs (AMD EPYC), summing to 3.7 min.", "r²SCAN+rVV10 single point with band energies, 3 runs (20 atoms, 20 k-points, bands at 35 k-points): 9 to 12 s each on 16 vCPUs (AMD EPYC), summing to 32 s.", "Together these used 68 vCPU-minutes."]}}